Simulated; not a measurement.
{"formula": "CoNi15Zn4", "space_group": "P4/mmm", "property": "Bader charges", "method": {"name": "r²SCAN, with Bader's analysis of the density", "program": "our DFT code", "known_error": "In our tests on over 100 crystals, our DFT code's and VASP's mean charges of an element differed by 0.01 e in the median, and by about 0.3 e at most, in perchlorates, where our DFT code's match a calculation with all the electrons."}, "notes": ["A Bader charge is not an oxidation state: in a salt it's usually smaller, and in an alloy it also counts how the atoms share the space.", "Our own script averages the atoms' charges, and gives any maximum of the density on a bond between two like atoms of a non-metal or metalloid to those atoms.", "Electrons between the atoms, as in an electride, count as an atom's unless the density has a maximum there.", "The remaining notes are on the crystal's structure and ground state.", "r²SCAN puts the magnetic metals Cr, Fe and Co too low in energy beside many of their compounds, so one that has been made can seem unstable, most of all where that element is among its competing phases.", "r²SCAN can give a metal moments that are too large, or that the real one lacks, and can choose the wrong order."], "structure": {"cell": {"a": 3.52, "c": 17.643}, "sites": [["Co", "1a", 0, 0, 0], ["Ni", "1c", 0.5, 0.5, 0], ["Ni", "2e", 0, 0.5, 0.5], ["Ni", "2h", 0.5, 0.5, 0.1981], ["Ni", "2h", 0.5, 0.5, 0.3995], ["Ni", "4i", 0, 0.5, 0.0964], ["Ni", "4i", 0, 0.5, 0.2988], ["Zn", "2g", 0, 0, 0.1988], ["Zn", "2g", 0, 0, 0.3995]], "relaxed_in": "r²SCAN", "starting_structure": "a calculated one from the Alexandria database"}, "values": {"mean_charges_e": {"Co": 0.25, "Ni": -0.1, "Zn": 0.31}, "mean_basin_volumes_Å3": {"Co": 10.3, "Ni": 11.1, "Zn": 10.4}}, "ground_state": {"method": "r²SCAN", "program": "our DFT code", "energy_above_hull_meV_per_atom": 16, "magnetic_order": "ferromagnetic"}, "run_times": {"this_property": ["Our DFT code, r²SCAN single point with Bader charges (20 atoms, 968 k-points, spin-polarised): 5.5 min on 16 vCPUs (Intel Xeon)."]}}